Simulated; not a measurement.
{"formula": "BeSO4·4H2O", "space_group": "I-4c2", "property": "orbital make-up of the electronic states", "method": {"name": "r²SCAN+rVV10, with Löwdin's projections of the states", "program": "our DFT code", "known_error": "In our tests on 61 crystals, our DFT code and VASP agreed within 0.05 eV on a centre and 1 point on a share nine times in ten, but another choice of orbitals often changes a share by 10 to 60% of itself, and typically moves a centre by 0.1 eV, or by 0.3 for an early metal's d and 0.7 for a metal's p."}, "notes": ["Our DFT code projects the states on free atoms' orbitals, made orthogonal by Löwdin's method, and our own script averages over energy, so counts and shares are approximate.", "A shell's centre is the mean energy of the middle 80% of its filled states, over all its element's atoms, and its marks are the means around their 10% and 90% points. Its count includes its share of the bonds, so a formally empty shell has one too.", "What a shell has below the lowest energy that is counted, as in the 2s bands of N, O and F, is left out, so its count can be short.", "Energies are from the valence-band top, and states are counted down to −12 eV. A shell may have gaps between its marks, so its centre is a mean and needn't be a level. Weight in a distant band can pull a mark far out, and the centre too.", "The shares of the highest filled and the lowest empty state are means over any states that are degenerate with them. Those within 0.3 eV can differ, since a flatter band nearby can outweigh that state.", "The remaining notes are on the crystal's structure and ground state.", "In a crystal of molecules, the gap in r²SCAN+rVV10 was typically 35 to 45% narrower than by G₀W₀ in our tests."], "caution": "Some of these results are doubtful; see the notes after them.", "structure": {"cell": {"a": 8.021, "c": 10.41}, "sites": [["Be", "4b", 0, 0, 0], ["H", "16i", 0.0426, 0.2314, 0.1182], ["H", "16i", 0.1269, 0.218, 0.3856], ["S", "4c", 0, 0.5, 0.25], ["O", "16i", 0.0847, 0.373, 0.6698], ["O", "16i", 0.1047, 0.1374, 0.0787]], "relaxed_in": "r²SCAN+rVV10", "starting_structure": "a measured one from the Crystallography Open Database"}, "values": {"filled_shells": {"H 1s": {"electrons_per_atom": 0.4, "centre_eV": -7.15, "lower_mark_eV": -8.6, "upper_mark_eV": -4.6}, "S 3p": {"electrons_per_atom": 1.2, "centre_eV": -5.65, "lower_mark_eV": -7.5, "upper_mark_eV": -3.7}, "O 2p": {"electrons_per_atom": 5.0, "centre_eV": -3.36, "lower_mark_eV": -7.5, "upper_mark_eV": -0.4}}, "shares_within_0.3_eV_of_the_valence_band_top_percent": {"O 2p": 99, "the rest": 1}, "shares_within_0.3_eV_of_the_conduction_band_bottom_percent": {"H 1s": 42, "O 2p": 2, "the rest": 56}, "shares_of_the_highest_filled_state_percent": {"O 2p": 99, "the rest": 1}, "shares_of_the_lowest_empty_state_percent": {"H 1s": 45, "O 2p": 1, "the rest": 54}}, "ground_state": {"method": "r²SCAN+rVV10", "program": "our DFT code", "energy_above_hull_meV_per_atom": 0, "magnetic_order": "none"}, "notes_on_the_results": {"notes": ["The rest of the states lies in shells that aren't named, such as most elements' outer s, or in no orbital, as between the atoms. At the conduction-band bottom it is so large that the named shells are a poor description."]}, "run_times": {"this_property": ["Our DFT code, r²SCAN+rVV10 single point with density of states (36 atoms, 5×5×5 k-mesh, 10×10×10 k-mesh for the density of states): 52 s on 16 vCPUs (AMD EPYC)."]}}